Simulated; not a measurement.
{"formula": "Sr3Ir2Zn4", "space_group": "C2/m", "property": "Bader charges", "method": {"name": "r²SCAN, with Bader's analysis of the density", "program": "our DFT code", "known_error": "In our tests on over 100 crystals, our DFT code's and VASP's mean charges of an element differed by 0.01 e in the median, and by about 0.3 e at most, in perchlorates, where our DFT code's match a calculation with all the electrons."}, "notes": ["Sites are numbered by element in the order of the structure's list, and are given only where an element's atoms differ by 0.05 e or more.", "A Bader charge is not an oxidation state: in a salt it's usually smaller, and in an alloy it also counts how the atoms share the space.", "Our own script averages the atoms' charges, and gives any maximum of the density on a bond between two like atoms of a non-metal or metalloid to those atoms.", "Electrons between the atoms, as in an electride, count as an atom's unless the density has a maximum there.", "The values leave out spin–orbit coupling."], "structure": {"cell": {"a": 11.217, "b": 4.369, "c": 9.225, "beta": 111.5}, "sites": [["Sr", "2a", 0, 0, 0], ["Sr", "4i", 0.3812, 0, 0.311], ["Ir", "4i", 0.3353, 0, 0.7006], ["Zn", "4i", 0.1534, 0, 0.4267], ["Zn", "4i", 0.2766, 0, 0.9321]], "relaxed_in": "r²SCAN", "starting_structure": "a calculated one from the Alexandria database"}, "values": {"mean_charges_e": {"Sr": 1.34, "Ir": -1.55, "Zn": -0.23}, "charges_of_unlike_sites_e": {"Zn1": -0.03, "Zn2": -0.43}, "mean_basin_volumes_Å3": {"Sr": 20.0, "Ir": 31.8, "Zn": 21.7}}, "ground_state": {"method": "r²SCAN", "program": "our DFT code", "energy_above_hull_meV_per_atom": 68, "magnetic_order": "none"}, "run_times": {"this_property": ["Our DFT code, r²SCAN single point with Bader charges (9 atoms, 480 k-points): 14 s on 16 vCPUs (AMD EPYC)."]}}